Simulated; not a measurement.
{"formula": "Y3NTe3", "space_group": "P2_1/c", "property": "Bader charges", "method": {"name": "r²SCAN+rVV10, with Bader's analysis of the density", "program": "our DFT code", "known_error": "In our tests on over 100 crystals, our DFT code's and VASP's mean charges of an element differed by 0.01 e in the median, and by about 0.3 e at most, in perchlorates, where our DFT code's match a calculation with all the electrons."}, "notes": ["Sites are numbered by element in the order of the structure's list, and are given only where an element's atoms differ by 0.05 e or more.", "A Bader charge is not an oxidation state: in a salt it's usually smaller, and in an alloy it also counts how the atoms share the space.", "Our own script averages the atoms' charges, and gives any maximum of the density on a bond between two like atoms of a non-metal or metalloid to those atoms.", "The values leave out spin–orbit coupling.", "The remaining notes are on the crystal's structure and ground state.", "The gap in r²SCAN+rVV10 is typically 20 to 30% too narrow, by our tests.", "With spin–orbit coupling a gap in r²SCAN+rVV10 is usually too narrow, so it needn't be nearer the real one than the gap without."], "caution": "The crystal's structure or ground state is in some doubt; see the notes after the results.", "structure": {"cell": {"a": 8.086, "b": 11.914, "c": 8.629, "beta": 108.86}, "sites": [["Y", "4e", 0.1028, 0.0236, 0.3622], ["Y", "4e", 0.2668, 0.7095, 0.1547], ["Y", "4e", 0.3391, 0.0882, 0.7952], ["N", "4e", 0.1734, 0.5349, 0.1238], ["Te", "4e", 0.0083, 0.234, 0.6871], ["Te", "4e", 0.2757, 0.5202, 0.5862], ["Te", "4e", 0.4536, 0.1916, 0.517]], "relaxed_in": "r²SCAN+rVV10", "starting_structure": "a calculated one from the Materials Project"}, "values": {"mean_charges_e": {"Y": 1.91, "N": -1.86, "Te": -1.3}, "charges_of_unlike_sites_e": {"Y1": 1.96, "Y2": 1.9, "Y3": 1.88, "Te1": -1.26, "Te2": -1.29, "Te3": -1.33}, "mean_basin_volumes_Å3": {"Y": 15.9, "N": 17.3, "Te": 43.9}}, "ground_state": {"method": "r²SCAN+rVV10", "program": "our DFT code", "energy_above_hull_meV_per_atom": 0, "magnetic_order": "none"}, "notes_on_the_results": {"notes": ["The remaining notes are on the crystal's structure and ground state.", "The ground state's band edges weren't searched for again with spin–orbit coupling, so its gap with that may be too wide."]}, "run_times": {"this_property": ["Our DFT code, r²SCAN+rVV10 single point with Bader charges (28 atoms, 48 k-points): 32 s on 16 vCPUs (AMD EPYC)."]}}